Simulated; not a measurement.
{"property": "core-level binding energies and their shifts (XPS)", "surface": "α-cristobalite SiO₂(101) with 4.9 single silanols per nm²", "species": "What this step leaves on the surface.", "step": "First ligand exchange, on α-cristobalite SiO₂(101) with 4.9 single silanols per nm²: SiMe₃(NC₄H₈) binds at O–H and loses Me as CH₄", "equation": "O–H* + SiMe₃(NC₄H₈) → O–SiMe₂(NC₄H₈)* + CH₄", "notation": "A star marks what is bound to the surface. Me is methyl and NC₄H₈ is pyrrolidino.", "molecules": ["SiMe₃(NC₄H₈), trimethyl(pyrrolidino)silane", "CH₄, methane"], "structure_from": "r²SCAN+rVV10 in our DFT code relaxed it, after a search with a learned potential. In that functional the step's energy is -2.13 eV, where a negative one is downhill. That doesn't show that the step occurs, and the product may have lower forms.", "series": ["Core levels after a step on several surfaces: SiMe₃(NC₄H₈) binds at X–H and loses Me as CH₄, changing the surface", "Core levels after a step on α-cristobalite SiO₂(101) with 4.9 single silanols per nm²: a precursor of Si binds at O–H and loses Me as CH₄, changing the rest of the precursor", "Core levels after a step on α-cristobalite SiO₂(101) with 4.9 single silanols per nm²: SiMe₃(NC₄H₈) binds at O–H and loses L as HL, changing which ligand L reacts"], "slab": "The slab was cut from the bulk crystal, with two sheets of tetrahedra. Its lowest layers are held at the bulk's places, and their cut bonds are capped with H. Its top was annealed with the learned potential PET-MAD-S 1.6, and r²SCAN+rVV10 then chose among several forms. Here its cell has 64 O, 33 Si, 29 H, 6 C and N in all, on 1.63 nm², which makes 0.61 of the added species per nm².", "definition": "A binding energy is the energy that takes one electron out of that atom's core shell, with the other electrons relaxed and the nuclei held, as in the main line of an X-ray photoelectron spectrum (XPS). It counts from the clean face's vacuum level, with the substrate's own lines held where they are on the clean face, as spectra are aligned in practice. A measured spectrum counts from the sample's Fermi level, and so lies several eV lower, so it's the distances between the lines here, the substrate's included, that compare with one. A shift is this line less the other, so that a positive one is a higher binding energy. Its initial-state part is the change in the depth of the shell's Kohn–Sham level without a hole, and its final-state part is the rest, which is negative where the hole is better screened. Satellites, multiplets and vibrations are left out.", "method": "Plane-wave PAW DFT in VASP 6.6.1, in r²SCAN, HSE06 and PBEsol, all on that one structure, with a cutoff of 450 eV, real-space projectors, Gaussian smearing of 0.05 eV, the Γ point, and the Coulomb kernel cut off across the vacuum. The PAW files are O, Si_GW, H, C and N_GW. Each energy is the difference of two self-consistent total energies, with and without the hole (ΔSCF). The hole is spherical and has no spin, and the rest of the core is frozen. The runs have no spin. The electron leaves the slab. Our own classical correction turns the thin slab, with a hole in every cell, into a thick solid with one hole. It treats the hole as a charge in a layered dielectric (after Komsa and Pasquarello, Phys. Rev. Lett. 110, 095505, 2013), whose permittivity is the slab's own answer to a field in r²SCAN. With a hole the bands' fillings are held, with few or no empty bands, so VASP's warnings of too few bands and of their order are expected. The energy is minimised until a step gains under 3 meV, or for at most 16 steps (twice, if those still gain over 30), in PBEsol from the ground state's orbitals, and then in each other functional from the last one's. That aims at the state which grows out of the ground state, though where the hole pulls an empty level down, electrons can drift into it. Charges are Bader's, from critic2, and count the hole's own. They're only a rough guide to a shift, since a hole makes its atom's basin swell, and the border between two atoms of one element moves easily. So a species' gain of Bader electrons overstates what the hole draws from the slab, most of all where its atom is bonded to the surface. A bond here is a distance within about 0.4 Å of the sum of two covalent radii. For H that is 0.3 Å, so a line's fragment may be named without an H that bridges to the surface.", "scale": "The calculation gives only differences, so each functional is made to match one measured line of each element, which no shift depends on: Si 2p3/2 at 107.1 eV in SiH4 gas (our estimate from the 107.3 eV that Ozaki et al., 2016 give for Si 2p, which we take for the doublet's centre); N 1s at 405.52 eV in NH3 gas (as given by Jana and Herbert, 2023); C 1s at 290.84 eV in CH4 gas (as given by Wang and Chong, 2025); O 1s at 539.9 eV in H2O gas (as given by Ozaki et al., 2016).", "known_errors": "Our lab check was on OH, water and small molecules on oxides, half of them on TiO₂. r²SCAN missed 14 measured shifts between two lines of one element in one sample by 0.30 eV on average, or 11% of their mean size (HSE06 by 0.31 eV and PBEsol by 0.29 eV), and by 1.1 at most, and had the right sign in 14 of the 14 of 0.2 eV or more. It missed 4 distances between lines of unlike elements by 0.34 eV on average, or 0.16% (HSE06 by 0.26 eV and PBEsol by 0.53 eV), and by 0.5 at most. That met our own marks. It had no case like this one, with such a species on this sort of substrate, so these values' errors may be larger. On the molecules by which we chose the PAW files, r²SCAN's shifts differed on average from those of all-electron PySCF, whose whole core relaxes, by 0.18 eV for Si (7%; 6 molecules; 0.11 eV in the final-state part alone), 0.04 eV for N (1%; 8 molecules; 0.02 eV in the final-state part alone), 0.05 eV for C (1%; 10 molecules; 0.03 eV in the final-state part alone) and 0.03 eV for O (2%; 8 molecules; 0.05 eV in the final-state part alone). In tests on a few insulators and semiconductors, a line moved by 0.03 eV on average and 0.16 at most with the holes twice as far apart, at the same coverage (21 holes, in PBEsol); by 0.03 eV on average and 0.10 at most with a thicker slab (9 holes, in PBEsol); by 0.01 eV on average and 0.08 at most with a finer k-mesh (15 holes, in PBEsol); by 0.03 eV on average and 0.13 at most with a cutoff of 600 eV and exact projectors (9 holes, in r²SCAN). Between our thin slabs of one compound, the distance of the substrate's own lines from each other varies by up to about 0.4 eV (0.7 in SrTiO₃). No shift of a surface species from a free molecule was checked against measurements, and such a one also has the error of the face's vacuum level. The lines are for this coverage, and include the field of the species in the other cells. In three PBEsol tests outside metals, a quarter of the coverage moved a line by 0.14 to 0.37 eV, or 14 to 27% of the species' change to the vacuum level. A line also depends on its structure: bonds 0.02 Å shorter moved one molecule's Hf 4f by 0.22 eV.", "substrate": {"about": "Its own lines are of a hole on one atom near the clean slab's middle, which is only 4 Å under its outermost atoms, moved by their initial-state shifts to the mean of that element's atoms there.", "binding_energy_eV": {"Si 2p3/2": {"r²SCAN": 108.64, "HSE06": 108.69, "PBEsol": 108.4}, "O 1s": {"r²SCAN": 537.97, "HSE06": 537.95, "PBEsol": 537.94}}, "electronic_permittivity_in_the_slab's_middle_in_r²SCAN": 2.2, "change_of_the_vacuum_level_from_the_clean_face's_in_r²SCAN_eV": -0.65}, "lines": [{"line": "Si 2p3/2", "atom": "Si1", "which_is": "Si in C6H14NSi, bonded to N and 2 C, and to O of the surface", "atoms_like_it_with_itself": 1, "bond_lengths_ang": {"N": [1.76], "C": [1.85, 1.85], "surface O": [1.64]}, "height_over_the_clean_face's_outermost_heavy_atom_ang": 1.6, "binding_energy_eV": {"r²SCAN": 106.98, "HSE06": 107.02, "PBEsol": 106.9}, "shifts": [{"from": "the substrate's own line", "eV": {"r²SCAN": -1.67, "HSE06": -1.67, "PBEsol": -1.5}, "initial-state_part_in_r²SCAN_eV": -1.34, "final-state_part_in_r²SCAN_eV": -0.33}, {"from": "free SiMe3(NC4H8)'s Si bonded to N and 3 C", "eV": {"r²SCAN": 1.28, "HSE06": 1.29, "PBEsol": 1.2}, "initial-state_part_in_r²SCAN_eV": 1.72, "final-state_part_in_r²SCAN_eV": -0.44}], "in_r²SCAN": {"bader_charge_without_and_with_the_hole_e": [2.97, 2.5], "species'_gain_of_bader_electrons_with_the_hole": 0.21, "correction_for_the_hole's_images_already_included_eV": 2.24}}, {"line": "N 1s", "atom": "N2", "which_is": "N in C6H14NSi, bonded to 2 C and Si", "atoms_like_it_with_itself": 1, "bond_lengths_ang": {"C": [1.48, 1.48], "Si": [1.76]}, "hydrogen_bonds": ["accepted from O, 1.58 Å from the H"], "height_over_the_clean_face's_outermost_heavy_atom_ang": 1.6, "binding_energy_eV": {"r²SCAN": 404.27, "HSE06": 404.33, "PBEsol": 404.43}, "shifts": [{"from": "free SiMe3(NC4H8)'s N bonded to 2 C and Si", "eV": {"r²SCAN": 0.94, "HSE06": 0.97, "PBEsol": 0.93}, "initial-state_part_in_r²SCAN_eV": 1.64, "final-state_part_in_r²SCAN_eV": -0.7}], "in_r²SCAN": {"bader_charge_without_and_with_the_hole_e": [-1.48, -1.31], "species'_gain_of_bader_electrons_with_the_hole": 0.14, "correction_for_the_hole's_images_already_included_eV": 2.25}}, {"line": "C 1s", "atom": "C3", "which_is": "C in C6H14NSi, bonded to 2 H, N and C", "atoms_like_it_with_itself": 2, "bond_lengths_ang": {"H": [1.09, 1.1], "N": [1.48], "C": [1.53]}, "height_over_the_clean_face's_outermost_heavy_atom_ang": 1.6, "binding_energy_eV": {"r²SCAN": 291.09, "HSE06": 291.14, "PBEsol": 291.09}, "shifts": [{"from": "free SiMe3(NC4H8)'s C bonded to 2 H, N and C", "eV": {"r²SCAN": 0.07, "HSE06": 0.09, "PBEsol": 0.05}, "initial-state_part_in_r²SCAN_eV": 0.74, "final-state_part_in_r²SCAN_eV": -0.67}], "in_r²SCAN": {"bader_charge_without_and_with_the_hole_e": [0.29, -0.73], "species'_gain_of_bader_electrons_with_the_hole": 0.08, "range_of_the_like_atoms'_initial-state_shifts_from_this_one_eV": [0.0, 0.3], "correction_for_the_hole's_images_already_included_eV": 2.24}}, {"line": "C 1s", "atom": "C4", "which_is": "C in C6H14NSi, bonded to 3 H and Si", "atoms_like_it_with_itself": 2, "bond_lengths_ang": {"H": [1.09, 1.09, 1.09], "Si": [1.85]}, "height_over_the_clean_face's_outermost_heavy_atom_ang": 1.9, "binding_energy_eV": {"r²SCAN": 289.92, "HSE06": 289.95, "PBEsol": 289.94}, "shifts": [{"from": "free SiMe3(NC4H8)'s C bonded to 3 H and Si", "eV": {"r²SCAN": 0.35, "HSE06": 0.36, "PBEsol": 0.31}, "initial-state_part_in_r²SCAN_eV": 0.91, "final-state_part_in_r²SCAN_eV": -0.56}], "in_r²SCAN": {"bader_charge_without_and_with_the_hole_e": [-0.79, -1.42], "species'_gain_of_bader_electrons_with_the_hole": 0.08, "correction_for_the_hole's_images_already_included_eV": 2.25}}, {"line": "C 1s", "atom": "C5", "which_is": "C in C6H14NSi, bonded to 2 H and 2 C", "atoms_like_it_with_itself": 2, "bond_lengths_ang": {"H": [1.09, 1.09], "C": [1.53, 1.55]}, "height_over_the_clean_face's_outermost_heavy_atom_ang": 1.8, "binding_energy_eV": {"r²SCAN": 290.41, "HSE06": 290.45, "PBEsol": 290.45}, "shifts": [{"from": "free SiMe3(NC4H8)'s C bonded to 2 H and 2 C", "eV": {"r²SCAN": 0.01, "HSE06": 0.03, "PBEsol": -0.03}, "initial-state_part_in_r²SCAN_eV": 0.64, "final-state_part_in_r²SCAN_eV": -0.63}], "in_r²SCAN": {"bader_charge_without_and_with_the_hole_e": [0.05, -1.06], "species'_gain_of_bader_electrons_with_the_hole": 0.06, "range_of_the_like_atoms'_initial-state_shifts_from_this_one_eV": [0.0, 0.09], "correction_for_the_hole's_images_already_included_eV": 2.26}}, {"line": "O 1s", "atom": "O6", "which_is": "surface O bonded to Si, and to Si of the species", "atoms_like_it_with_itself": 1, "bond_lengths_ang": {"Si": [1.61], "species Si": [1.64]}, "height_over_the_clean_face's_outermost_heavy_atom_ang": 0.0, "binding_energy_eV": {"r²SCAN": 537.65, "HSE06": 537.61, "PBEsol": 537.65}, "shifts": [{"from": "the substrate's own line", "eV": {"r²SCAN": -0.32, "HSE06": -0.34, "PBEsol": -0.29}, "initial-state_part_in_r²SCAN_eV": -0.24, "final-state_part_in_r²SCAN_eV": -0.08}], "in_r²SCAN": {"bader_charge_without_and_with_the_hole_e": [-1.63, -0.91], "correction_for_the_hole's_images_already_included_eV": 2.12}}], "agreement_of_the_functionals": {"shifts_whose_sign_they_agree_on": 5, "shifts_whose_sign_they_disagree_on": 0, "other_shifts_within_0.1_eV_of_zero_in_one_or_more": 2, "their_mean_span": "0.07 eV, or 11% of the shifts' mean size"}, "clean_face's_top_atoms'_binding_energies_in_r²SCAN_eV": ["O bonded to H and Si, 0.3 Å deep: 538.52", "Si bonded to 4 O, 1.4 Å deep: 108.74", "O bonded to 2 Si, 1.3 Å deep: 538.13", "Si bonded to 4 O, 1.8 Å deep: 108.64", "O bonded to 2 Si, 1.9 Å deep: 538.04", "Si bonded to 4 O, 2.3 Å deep: 108.73", "O bonded to 2 Si, 2.9 Å deep: 537.98", "Si bonded to 4 O, 2.9 Å deep: 108.63"], "structure": {"about": "In Å, with z along the outward normal. The atoms with lines are numbered, and the rest of the species and the slab's nearest atoms follow.", "cell_ang": [[12.857, 0.0, 0.0], [-2.052, 12.692, 0.0], [0.0, 0.0, 22.0]], "atoms": ["Si1 0.00 0.00 0.00", "N2 -1.54 -0.84 0.08", "C3 -1.54 -2.32 0.08", "C4 -0.29 1.79 0.35", "C5 -3.01 -2.70 0.26", "O6 0.56 -0.19 -1.53", "H -1.09 2.21 -0.27", "H -0.56 1.97 1.40", "H 0.62 2.36 0.14", "C 1.24 -0.78 1.14", "H 2.18 -0.22 1.11", "H 0.89 -0.80 2.17", "H 1.46 -1.80 0.83", "C -3.63 -1.50 1.01", "C -2.48 -0.49 1.17", "H -3.12 -3.64 0.80", "H -3.49 -2.83 -0.71", "H -4.44 -1.06 0.43", "H -4.04 -1.78 1.99", "H -2.81 0.55 1.06", "H -2.00 -0.60 2.15", "H -0.95 -2.70 0.93", "H -1.09 -2.70 -0.83", "H -2.39 -0.49 -1.21", "Si 0.73 0.53 -2.95", "O 0.89 -3.73 -1.80", "H -3.18 1.82 -1.67", "O -3.03 -0.22 -1.98", "O 0.96 -0.60 -4.09", "O 1.97 1.57 -2.89", "O -0.62 1.34 -3.32", "O -3.31 2.78 -1.61", "O -2.29 -2.46 -3.33", "O -3.44 -4.82 -2.86", "H 1.81 -3.55 -1.55", "Si -3.12 -1.07 -3.36", "O -0.91 -4.63 -3.52", "Si 0.65 -4.31 -3.29", "O -4.63 -1.52 -3.70", "Si -2.38 -4.01 -3.78", "O 3.15 -1.79 -3.32"]}, "run_times": ["the ground state of a slab in VASP, in PBEsol and then r²SCAN and then HSE06, with its answer to a field (133 atoms): 1,743 s on 16 vCPUs (Intel Xeon).", "a core hole of a slab in VASP, in PBEsol and then r²SCAN and then HSE06, 6 runs (133 atoms): 685 to 850 s each on 16 vCPUs (AMD EPYC)."]}